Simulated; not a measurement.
{"formula": "Pb2CdO2Br2", "space_group": "C2/m", "property": "spin–orbit splittings at the band edges", "method": {"name": "r²SCAN with spin–orbit coupling", "program": "dft", "known_error": "In our tests on 11 semiconductors with no atom heavier than tellurium, r²SCAN's split-off energies were typically 5% under the measured ones (in Carrier and Wei, arXiv:cond-mat/0403409), while its gaps are usually too narrow, and its spin splittings have had only one test against measurement (Sakano et al., arXiv:1205.3005)."}, "notes": ["The bands, and so the gap, were made self-consistent with spin–orbit coupling, with no atom moved.", "The crystal has an inversion, which with time reversal keeps every level twofold, so no band's spins are split.", "Coordinates of k are in the reciprocal axes of the conventional cell.", "The remaining notes are on the crystal's structure and ground state.", "The gap in r²SCAN+rVV10 is typically 20 to 30% too narrow, by our tests.", "With spin–orbit coupling a gap in r²SCAN+rVV10 is usually too narrow, so it needn't be nearer the real one than the gap without."], "structure": {"cell": {"a": 12.37, "b": 3.88, "c": 7.968, "beta": 123.25}, "sites": [["Pb", "4i", 0.1864, 0, 0.7704], ["Cd", "2a", 0, 0, 0], ["O", "4i", 0.1935, 0, 0.0651], ["Br", "4i", 0.4292, 0, 0.6914]], "relaxed_in": "r²SCAN+rVV10", "starting_structure": "a calculated one, made by putting other elements into a structure from the Materials Project or the Crystallography Open Database and relaxing it with the learned potential PET-OMat"}, "values": {"r²SCAN_gap_without_the_coupling_eV": 2.59, "r²SCAN_gap_with_the_coupling_eV": 2.42, "valence_top_at": "zone-boundary point k = (1, 0, 0)", "conduction_bottom_at": "near k = (1.03, 0, −0.37)", "valence_spin_splitting_meV": 0, "valence_spin_splitting_coefficient_α_eV_Å": 0, "conduction_spin_splitting_meV": 0, "conduction_spin_splitting_coefficient_α_eV_Å": 0}, "ground_state": {"method": "r²SCAN+rVV10", "program": "dft", "energy_above_hull_meV_per_atom": 0, "magnetic_order": "none"}, "notes_on_the_results": {"notes": ["Without the coupling, neither edge is a threefold level that lies clear of the other bands, so no split-off energy is given."]}, "run_times": {"this_property": ["r²SCAN single point (7 atoms, 60 k-points): 4 s on 4 vCPUs (Intel Xeon 6975P-C).", "r²SCAN single point (7 atoms, 240 k-points): 17 s on 4 vCPUs (Intel Xeon).", "r²SCAN single point with band energies, 4 runs (7 atoms, 60 k-points): from 7 s (bands at 23 k-points) to 12 s (bands at 113 k-points) on 4 vCPUs, summing to 36 s.", "r²SCAN+SOC single point with band energies (7 atoms, 60 k-points, with a search for the band edges over many further k-points): 19 s on 16 vCPUs (Intel Xeon).", "Together these used 8.9 vCPU-minutes."]}}